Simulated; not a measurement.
{"formula": "Y4AgC2", "space_group": "Cmcm", "property": "a calculation that gave no result", "of": {"calculation": "magnetocrystalline anisotropy", "settings": {"functional": "r2SCAN", "self-consistent": false}}, "method": {"name": "magnetocrystalline anisotropy, for the crystal as relaxed in r²SCAN", "program": "dft"}, "caution": "The crystal's structure or ground state is in some doubt; see the notes after the results.", "structure": {"cell": {"a": 3.701, "b": 12.258, "c": 13.084}, "sites": [["Y", "4a", 0, 0, 0], ["Y", "4c", 0, 0.4244, 0.25], ["Y", "8f", 0, 0.2624, 0.6028], ["Ag", "4c", 0, 0.1138, 0.25], ["C", "8f", 0, 0.3644, 0.0619]], "relaxed_in": "r²SCAN", "starting_structure": "a calculated one from the Alexandria database"}, "ground_state": {"method": "r²SCAN", "program": "dft", "energy_above_hull_meV_per_atom": 76, "magnetic_order": "ferromagnetic", "kind_of_order_is_decided_in_this_method": false}, "notes_on_the_results": {"notes": ["The anisotropy is not settled, since the spins' response to spin–orbit coupling could not be solved.", "The remaining notes are on the crystal's structure and ground state.", "The magnetic order is undecided, since a rougher run with opposed spins, which are slight within the atomic spheres, ended near or below parallel spins and wasn't followed up. DFT often gives a metal weak moments that the real one lacks, so this one's may not be real."]}, "run_times": {"this_calculation": ["r²SCAN single point with force-theorem magnetic anisotropy, stopped by an error (14 atoms, 180 k-points, spin-polarised): 1.8 min on 16 vCPUs (Intel Xeon)."]}}